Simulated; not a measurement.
{"formula": "Ca2PbUO6", "space_group": "R3", "property": "effective masses", "method": {"name": "r²SCAN without spin–orbit coupling or phonons, as the bare bands' conductivity masses, averaged over each edge's carriers at 300 K", "program": "The DFT code and BoltzTraP2 26.3.1"}, "notes": ["A carrier's mass is the harmonic mean over directions.", "The distance to the next band is the least at one k-point, among the states within 0.1 eV of the edge.", "A density-of-states mass gives the effective density of states at 300 K, and can lie under the conductivity mass where a band isn't parabolic.", "Values are capped at 50 mₑ. A heavier mass is only rough, and the interpolation's noise can make it far too light.", "In reality an actinide's 5f bands are much changed by spin–orbit coupling and by correlation, which are left out, so the figures for any edge that is made of them are only a rough guide.", "Coordinates of k are in the reciprocal axes of the conventional cell.", "The remaining notes are on the crystal's structure and ground state.", "Where empty 5f levels set the gap, that in r²SCAN can be far narrower than a hybrid functional's, and we haven't tested it against measurement.", "With spin–orbit coupling a gap in r²SCAN is usually too narrow, so it needn't be nearer the real one than the gap without."], "caution": "Some of these results are doubtful; see the notes after them.", "structure": {"cell": {"a": 5.914, "c": 15.554}, "sites": [["Ca", "3a", 0, 0, 0], ["Ca", "3a", 0, 0, 0.4865], ["Pb", "3a", 0, 0, 0.2156], ["U", "3a", 0, 0, 0.6967], ["O", "9b", 0.0142, 0.736, 0.6096], ["O", "9b", 0.0113, 0.3694, 0.4278]], "relaxed_in": "r²SCAN", "starting_structure": "a calculated one from the Alexandria database"}, "values": {"electron_mass_mₑ": "over 50", "electron_masses_by_direction_mₑ": {"in the ab plane": "over 50", "along c": "over 50"}, "electron_density_of_states_mass_mₑ": 41, "effective_density_of_conduction_states_at_300_K_per_cm3": 6.5e+21, "conduction_bottom_at": "zone-boundary point k = (0.5, 0, 0.5)", "distance_to_the_next_conduction_band_eV": 0.63, "hole_mass_mₑ": 3.1, "hole_masses_by_direction_mₑ": {"in the ab plane": 4.2, "along c": 2.0}, "hole_density_of_states_mass_mₑ": 8.0, "effective_density_of_valence_states_at_300_K_per_cm3": 5.7e+20, "valence_top_at": "zone-boundary point k = (0.5, 0, 0.5)", "distance_to_the_next_valence_band_eV": 0.8}, "ground_state": {"method": "r²SCAN", "program": "dft", "energy_above_hull_meV_per_atom": 81, "magnetic_order": "none"}, "notes_on_the_results": {"notes": ["Electrons, whose edge lies at the zone-boundary point k = (0.5, 0, 0.5): 200 mₑ in the ab plane and 280 along c, with a harmonic mean of 220. Their density-of-states mass, with all bands and valleys, is 40.8 mₑ. At the edge's own wavevector, the next band lies 0.74 eV higher. Among the states within 0.1 eV of the edge, that vertical distance falls to about 0.63 eV."], "on_the_method": {"known_error": "We have no test on bands as narrow as its electrons' and holes', whose masses depend strongly on the functional, and whose real carriers often hop as small polarons."}}, "run_times": {"this_property": ["r²SCAN single point with band energies, 2 runs (10 atoms, 4×4×4 k-mesh): 9 s (bands at 60 k-points) and 12 s (bands at 132 k-points) on 4 vCPUs (AMD EPYC).", "r²SCAN single point with band energies, 3 runs (10 atoms, 4×4×4 k-mesh): from 18 s (bands at 285 k-points) to 22 s (bands at 320 k-points) on 16 vCPUs (Intel Xeon), summing to 60 s.", "BoltzTraP2, band interpolation and Boltzmann transport (10 atoms, 2 bands, 445 irreducible k-points): 6 s on 4 vCPUs (AMD EPYC).", "Together these used 18 vCPU-minutes."]}}